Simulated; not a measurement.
{"formula": "La5Nb2O12", "space_group": "C2/m", "property": "barrier to an ion's migration", "of": {"ion": "La", "charge": 3, "mechanism": "vacancy", "path": "the easiest that leads in all three directions"}, "method": {"name": "r²SCAN in a supercell, on paths from nudged elastic bands in the learned potential PET-OMat", "program": "The DFT code, with UPET 0.3.1 and ASE 3.30 for the paths", "known_error": ""}, "notes": ["The barrier is the least energy, above the lowest form of one isolated vacancy, at which the hops that were found join into one network in three directions. The energy to make the vacancy, its binding to other defects, and zero-point motion are left out.", "The supercell has 76 atoms and repeats every 10.0 Å, with the crystal's lattice held. The vacancy is made by removing La³⁺, against a uniform background charge, so no polaron goes with it. A real vacancy may take a lower charge than that.", "The potential's own figures and the size corrections come from structures that the learned potential PET-OMat relaxed and DFT didn't. The potential was trained on PBE, and has no notion of charge.", "Each energy has its own size correction, for the strain between the defect and its periodic copies, which the potential finds in a cell of 304 atoms. By a sum over point charges, the charge's interaction with its copies makes the barrier too high by about 1.7 eV divided by the static permittivity, which wasn't calculated.", "The limiting hop is that of DFT's path, and needn't be the one that sets the potential's own barrier.", "PET-OMat takes no spins as input, and learned mostly from parallel ones.", "An element's sites are numbered in the order in which the structure lists them.", "The search follows a limited number of forms and hops, and can miss a lower path.", "Fixed settings of the search for hops, unless a run says otherwise: BFGS relaxes the defect's forms to 0.015 eV/Å or for 150 steps, whichever comes first. Each hop is first relaxed halfway along, in up to 5 of the roomiest ways past the atoms in between. Only hops that may bear on a barrier, and a few more, get a band, by one of those ways. Another way gets one only if its middle lies below that band's top, so a lower way can be missed. A band starts with 5 to 9 images between its ends, and has springs of 1 eV/Å² and the improved tangent. FIRE moves it to 0.3 eV/Å or for 25 steps, and then, with its top image climbing and looser limits for the others, to 0.04 eV/Å or for 80 steps. A band that passes a resting place is split there. A top image that hasn't settled is then moved on its own, by BFGS. A hop is given up if its ends relax to other places, if over 0.12 eV/Å is left on its top image, or if an atom jumps over 2.2 Å between images. In a larger cell BFGS relaxes each form and saddle to 0.01 eV/Å or for 110 steps, with a saddle kept from moving along its unstable mode, or along its band if none is found. It counts as lost there if its fastest atom's distance to one of its 4 nearest neighbours changes by over 0.3 Å. Any band still running 120 minutes into the search is stopped, and so is any relaxation at 180 minutes.", "Fixed settings of the denser bands in PET-OMat: up to 12 hops that still have no saddle, and may decide the easiest path or the barrier that was asked for, get such bands from two starts, and keep the lower. Those have 7 to 35 images between their ends, whatever number the run has set, and springs of 5 eV/Å². FIRE moves them whole for up to 250 steps, and only then do their top images climb, by BFGS. They are given up 220 minutes into the search, and in this potential the search's other two limits on time are 180 minutes longer than usual.", "Fixed settings of DFT's correction of a hop: it takes up to 10 quasi-Newton steps, which start from the potential's force constants and move no atom over 0.2 Å. They end once the next is predicted to change the energy by under 0.02 eV, or 0.06 after the last that is allowed, and that change is added. A saddle whose first forces reach 0.15 eV/Å (rms) is also tested by a step off it, if any step is left.", "The remaining notes are on the crystal's structure and ground state.", "r²SCAN can choose the wrong magnetic order, or give one to a crystal that really has none."], "caution": "Some of these results are doubtful; see the notes after them.", "values": {"barrier_in_all_three_directions_eV": 3.0, "hops_calculated_in_DFT": [{"between": "La3 and La2", "length_Å": 4.15, "direction": "along c", "saddle_above_the_lowest_form_eV": 2.54}, {"between": "La2 and La1", "length_Å": 3.81, "direction": "along [201]", "saddle_above_the_lowest_form_eV": 2.94}, {"between": "La3 and La1", "length_Å": 4.29, "saddle_above_the_lowest_form_eV": 3.0}, {"between": "La3 and La3", "length_Å": 4.04, "saddle_above_the_lowest_form_eV": 3.04}, {"between": "La3 and La2", "length_Å": 4.74, "direction": "along [201]", "saddle_above_the_lowest_form_eV": 3.04}, {"between": "La3 and La2", "length_Å": 3.9, "saddle_above_the_lowest_form_eV": 3.14}, {"between": "La2 and La2", "length_Å": 3.81, "saddle_above_the_lowest_form_eV": 3.25}, {"between": "La2 and La1", "length_Å": 4.29, "saddle_above_the_lowest_form_eV": 3.34}], "neighbours_of_the_moving_ion": {"at_the_limiting_saddle": "2 O at 2.12 to 2.29 Å", "nearest_other_atom_there": "O at 2.55 Å", "nearest_O_there_had_they_not_moved": "1.49 to 2.07 Å", "nearest_O_when_it_is_on_its_lattice_site": "6 at 2.47 Å"}, "size_correction_in_the_barrier_eV": 0.03, "by_the_learned_potential_alone": {"barrier_in_all_three_directions_eV": 2.69, "energies_along_the_limiting_hop_without_size_correction_eV": [0.01, 0.33, 1.38, 1.88, 2.16, 2.18, 2.32, 2.75, 1.98, 0.86, 0.56], "limiting_hop_bows_by_Å": 1.3}}, "structure": {"cell": {"a": 12.962, "b": 6.118, "c": 7.857, "beta": 107.49}, "sites": [["La", "2a", 0, 0, 0], ["La", "4i", 0.3078, 0, 0.1408], ["La", "4i", 0.3085, 0, 0.6691], ["Nb", "4h", 0, 0.2334, 0.5], ["O", "4i", 0.0016, 0, 0.6853], ["O", "4i", 0.4989, 0, 0.6723], ["O", "8j", 0.1561, 0.2496, 0.0789], ["O", "8j", 0.1577, 0.261, 0.5776]], "relaxed_in": "r²SCAN", "starting_structure": "a calculated one from the Alexandria database"}, "ground_state": {"method": "r²SCAN", "program": "dft", "energy_above_hull_meV_per_atom": 13, "magnetic_order": "antiferromagnetic"}, "notes_on_the_results": {"notes": ["In PET-OMat the perfect supercell is slightly unstable: relaxed from small random shifts, its atoms end up to 0.11 Å from their sites, and its energy falls by 4.9 meV per atom, or 0.37 eV in all. The hops are those of the distorted supercell, with one of each kind standing for the rest, though sites that should be alike differ by 0.03 eV.", "As the potential relaxes it, without DFT, the vacancy is lowest at La3. It is 0.31 eV higher at La2 and 0.52 eV higher at La1.", "The path also needs 1 other kind of hop, with a lower saddle, which this calculation left to the potential.", "The supercell's net moment is 0.0 μB with the vacancy at rest, and 0.0 at the saddle. Each was started from one pattern of spins, and other states of the spins or orbitals, which weren't searched, could shift the barrier.", "On the potential's vacancy and saddle, r²SCAN found forces of 0.68 eV/Å (rms). Relaxing them in r²SCAN moved atoms by up to 0.17 Å. That took 7 steps for the vacancy and 6 steps for the saddle.", "Of 11 candidate hops, the potential has a finished band for 9. With no correction for the cell's size, it has the limiting hop's top at 2.75 eV. The lowest hop that this calculation left to the potential is one from La3 to La2, of 3.71 Å along c, with its top at 1.68 eV. Those with no finished band include one from La3 to La1, of 5.57 Å in the ac plane, whose roughly relaxed middle lies at 3.73 eV.", "The easiest path, which crosses the crystal along c, takes 2.54 eV, by a calculation that rests partly on structures which only the potential relaxed.", "In the supercell the potential has 2.67 eV for the saddle that limits its own easiest path, and on the same structures, with no atom moved, a second potential, MACE-MPA-0, has 2.72 eV.", "The remaining notes are on the crystal's structure and ground state.", "Where a spin is spread over several atoms, as here, the gap in r²SCAN was typically about half of HSE06's in our tests."]}, "run_times": {"this_property": ["The learned potential PET-OMat, relaxations and nudged elastic bands for a vacancy's hops, then single points of the smaller cell in MACE-MPA-0 (75 atoms, at least 9 paths, minima and saddles relaxed again with 303 atoms): 21 min on 16 vCPUs (AMD EPYC).", "The learned potential PET-OMat, finite-difference Hessian to precondition DFT's steps, 9 runs (75 atoms): 43 to 68 s each on 4 vCPUs (AMD EPYC), summing to 8.2 min.", "r²SCAN single point, 75 runs (75 atoms, 1 k-point, spin-polarised, charged cell): 14 to 25 s each on 16 vCPUs (AMD EPYC), summing to 23 min.", "Together these used 12 vCPU-hours."]}}